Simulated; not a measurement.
{"formula": "Co2RuTa4Se12", "space_group": "C2/m", "property": "Mössbauer parameters", "of": {"nucleus": "99Ru"}, "method": {"name": "r²SCAN+rVV10", "program": "dft", "known_error": "In our tests its isomer shifts missed 11 measured ones by 0.06 mm/s on average, of a range of 1.9."}, "notes": ["The parameters are for atoms at rest. Velocities are for the γ ray of 89.4 keV. The coupling is eQVzz, for the excited level's tabulated quadrupole moment Q of +231 mb (Stone, IAEA, INDC(NDS)-0833, 2021).", "The hyperfine field rests on the calculated magnetic order, leaves out its orbital and dipolar parts, which can be as large, and isn't given as a value. In our tests on two oxides, with parallel spins, it was 0.9 and 2.9 times the measured one.", "The isomer shift is against Ru metal, from the density at the nucleus by a straight line that is fitted to the measured shifts of 11 sites. Four of those are complex ions, which we calculated in salts of our own choice. We haven't compared this nucleus's calculated couplings with measured ones.", "Spin–orbit coupling is left out, which can move the gradients at and beside Ta. In our tests it moved some heavy elements' by next to nothing, and Bi's in Bi₂Se₃ by over half.", "The gradients are those of the magnetic state, whose order, uneven filling of the orbitals or slight distortion can give a site a gradient or an asymmetry that the structure's symmetry forbids.", "The gradient at Ru depends on how its open d shell is filled, which spin–orbit coupling, left out here, can change. In our tests on four salts of Fe with nearly degenerate d orbitals, the splittings were mostly 1.6 to 3 times too large.", "The remaining notes are on the crystal's structure and ground state.", "The magnetic orders were compared without spin–orbit coupling, which is strong on Ru, and can change which is lowest.", "r²SCAN+rVV10 can give a metal moments that are too large, or that the real one lacks, and can choose the wrong order."], "caution": "The crystal's structure or ground state is in some doubt; see the notes after the results.", "structure": {"cell": {"a": 13.265, "b": 3.375, "c": 19.212, "beta": 110.72}, "sites": [["Co", "4i", 0.2308, 0, 0.2831], ["Ru", "2a", 0, 0, 0], ["Ta", "4i", 0.255, 0, 0.5947], ["Ta", "4i", 0.3783, 0, 0.8539], ["Se", "4i", 0.0374, 0, 0.8845], ["Se", "4i", 0.1308, 0, 0.4486], ["Se", "4i", 0.194, 0, 0.0722], ["Se", "4i", 0.1869, 0, 0.7638], ["Se", "4i", 0.3811, 0, 0.3955], ["Se", "4i", 0.3998, 0, 0.7222]], "relaxed_in": "r²SCAN+rVV10", "starting_structure": "a calculated one from the Open Quantum Materials Database"}, "values": {"sites": {"Ru": {"isomer_shift_mm_per_s": -0.51, "quadrupole_coupling_mm_per_s": 0.91, "Vzz_1e21_V_per_m2": 11.7, "asymmetry": 0.1, "Vzz_axis": "along b", "contact_hyperfine_field_T": null}}}, "ground_state": {"method": "r²SCAN+rVV10", "program": "dft", "energy_above_hull_meV_per_atom": 44, "magnetic_order": "ferromagnetic", "kind_of_order_is_decided_in_this_method": false}, "notes_on_the_results": {"notes": ["At Ru the calculation gives a contact hyperfine field of −15.0 T, counted as positive along the crystal's net spin moment.", "By Löwdin's projections, Ru's d orbitals hold 7.15 electrons, and dxy + dx²−y² − (dxz + dyz)/2 − dz² is −0.18, with z along the axis of Vzz. These counts move charge from anions to cations, so they compare only between sites with like neighbours, and to about 0.03 electron. A positive imbalance makes Vzz more positive, but uneven p orbitals, which aren't counted, often outweigh it.", "The remaining notes are on the crystal's structure and ground state.", "The magnetic order is undecided, since the lowest states are too close to rank with confidence."]}, "run_times": {"this_property": ["r²SCAN+rVV10 single point with electric field gradients, 2 runs (19 atoms, spin-polarised): 60 s (216 k-points) and 7.5 min (480 k-points) on 16 vCPUs.", "r²SCAN+rVV10 single point (19 atoms, 320 k-points, spin-polarised): 1.8 min on 16 vCPUs (AMD EPYC).", "Together these used 2.8 vCPU-hours."]}}